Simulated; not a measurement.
{"formula": "Pa(BH4)3", "space_group": "Fm-3c", "property": "refractive index and optical absorption", "method": {"name": "r²SCAN by independent particles, moved to HSE06's gap, without excitons, local fields, phonons or spin–orbit coupling", "program": "dft", "known_error": "In our test on PbTe, whose gap spin–orbit coupling nearly closes, this method falsely made it a solar cell of 28% efficiency."}, "notes": ["Spin–orbit coupling, which is left out, splits a partly filled f shell, and may change the gap and this spectrum markedly.", "The onsets share the error of HSE06's gap. We have no test on such magnets, and in our tests on four magnetic dioxides of actinides HSE06 missed the measured gap by 0.3 eV on average.", "The remaining notes are on the crystal's structure and ground state.", "Few compounds of Pa have been made, so a missing competing phase is likelier than usual.", "A partly filled 5f shell has several states in r²SCAN, and a calculation can end in one that is up to 0.1 eV per atom above the lowest, with another gap and another ranking of the magnetic orders.", "r²SCAN puts the filled 5f levels of protactinium too high and the empty ones too low, so the real gap may be much wider than r²SCAN's.", "The ground state's two gaps alone don't show whether spin–orbit coupling has inverted the bands.", "With spin–orbit coupling a gap in r²SCAN is usually too narrow, unless the bands are inverted, so it needn't be nearer the real one than the gap without.", "r²SCAN can choose the wrong magnetic order, or give one to a crystal that really has none."], "caution": "Some of these results are doubtful; see the notes after them.", "structure": {"cell": {"a": 11.427}, "sites": [["Pa", "8b", 0, 0, 0], ["B", "24c", 0.25, 0, 0], ["H", "96i", 0, 0.0894, 0.19]], "relaxed_in": "r²SCAN", "starting_structure": "a calculated one from the Alexandria database"}, "values": {"refractive_index_at_long_wavelengths": 2.16, "electronic_permittivity": 4.66, "refractive_index_at_589_nm": 1.5, "abbe_number": null, "onset_of_direct_absorption_at_1_per_μm_eV": 1.04, "onset_above_band_gap_eV": 0.01, "onset_of_direct_absorption_at_10_per_μm_eV": 1.07, "direct_absorption_at_589_nm_per_μm": 9.4, "efficiency_of_an_ideal_solar_cell_0.5_μm_thick_by_direct_absorption_percent": 31.4}, "ground_state": {"method": "r²SCAN", "program": "dft", "energy_above_hull_meV_per_atom": 26, "magnetic_order": "ferromagnetic", "kind_of_order_is_decided_in_this_method": false}, "notes_on_the_results": {"notes": ["Spin–orbit coupling takes much of r²SCAN's gap, so this spectrum, which lacks it, may be far from the real one.", "Every transition is moved up by 0.70 eV, which makes the least direct gap 1.04 eV, as in HSE06. That is also its band gap, to within 0.02 eV.", "The transition across r²SCAN's least direct gap, at Γ, is weak: its Kane energy 2|p|²/m is 0.19 eV, as a mean over polarisations. That is summed over the 2 transitions within about 0.03 eV of the lowest. No transition at that point up to 3.0 eV higher has a mean Kane energy of 1 eV. But absorption is strong just above that gap, so the transition across the least direct gap doesn't describe the edge.", "The polarisations' onsets lie close together: their spread, from where one reaches 1 per μm to where all do, is 0.04 eV.", "Up to 8 eV, the mean ε₂, smoothed by 0.1 eV, has peaks of 6.8 at 1.2 eV and 0.49 at 4.6 eV.", "Light of 589 nm lies above the direct gap, so the index there is the real part of a complex one, which we haven't tested and which can change fast with the wavelength. The mean index rises by 0.1047 from 656 to 486 nm, for an Abbe number of 4.8, which doesn't count, since the crystal absorbs at or near those wavelengths.", "Sunlight (AM1.5G) offers 46.5 mA/cm² above the band gap of 1.03 eV, of which a film 500 nm thick on a mirror, with no reflection at its front, absorbs 46.0. With only the radiative loss of a perfect absorber with that gap, a film's efficiency would be 31.4%. That is as uncertain as the absorption near the edge.", "The shift exceeds the gap that it corrects, so the strength of the absorption near the edge is uncertain. Where that absorption is strong, the index is uncertain too, even at long wavelengths. In a magnet one shift for all transitions is crude, and those within an ion's own shell, which colour many such crystals, are missing. Its magnetic order, with its orbitals, has less symmetry than the given structure, and so adds to any difference between polarisations. Domains, or warmth, would average that part out. With Pa, spin–orbit coupling could lower the edge by anything from almost nothing to about 1.2 eV, and no value from this spectrum is corrected for that. If p, d or f levels of Pa form a band edge, spin–orbit coupling mixes them, which can brighten a weak or forbidden transition, though not one that parity forbids. r²SCAN misplaces the f levels of Pa, so the transitions from or to them are unreliable.", "The order of its spins splits polarisations that the given structure makes alike, so the spread of the onsets is unsure, and the birefringence may owe something to that order.", "The remaining notes are on the crystal's structure and ground state.", "The ground state's moments on protactinium are the spins alone, without the orbital moments that spin–orbit coupling brings. The real moments on protactinium, and their order, may be quite different, or they may vanish.", "A distortion to a lower symmetry shifts atoms by up to 0.02 Å, which is averaged out in the structure that is given."]}, "run_times": {"this_property": ["HSE06 single point with band energies, 2 runs (32 atoms, 3×3×3 k-mesh, bands at 6 k-points, spin-polarised): 4.1 to 5.5 min each on 16 vCPUs (Intel Xeon).", "PBEsol+U single point, 2 runs (32 atoms, 2×2×2 k-mesh, spin-polarised): 11 to 23 s each on 4 vCPUs (Intel Xeon).", "PBEsol+U search for the lowest filling of the orbitals (32 atoms, 2×2×2 k-mesh, spin-polarised, light settings): 12 s on 4 vCPUs (Intel Xeon).", "r²SCAN single point with independent-particle optics, 2 runs (32 atoms, 5×5×5 k-mesh, spin-polarised): 21 s (1 k-point for the optics, 61 empty bands) and 2.7 min (110 empty bands, k·p interpolation between the k-points) on 16 vCPUs (Intel Xeon).", "Together these used 3.4 vCPU-hours."]}}